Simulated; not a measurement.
{"formula": "MnPt9Al2", "space_group": "P4/mmm", "property": "plasma frequency and Fermi velocity", "method": {"name": "r²SCAN", "program": "The DFT code and BoltzTraP2 26.3.1", "known_error": "In our tests on 28 metals, its plasma frequencies missed the measured ones by 13% in the median and were mostly too high, most of all in the magnets Fe and FeSn, at 1.7 and 2.6 times the measured."}, "notes": ["BoltzTraP2 interpolated the bands from 760 irreducible k-points. The sums over the Fermi surface are at 300 K, without spin–orbit coupling. The plasma frequency is Drude's, unscreened. All electrons are taken to have one mean free path λ, which isn't calculated. Correlations that make electrons heavier are left out.", "These are the figures of the magnetic order that is given, and can change much with that order.", "The remaining notes are on the crystal's structure and ground state.", "r²SCAN can give a metal moments that are too large, or that the real one lacks, and can choose the wrong order."], "caution": "The crystal's structure or ground state is in some doubt; see the notes after the results.", "structure": {"cell": {"a": 3.899, "c": 11.682}, "sites": [["Mn", "1a", 0, 0, 0], ["Pt", "1c", 0.5, 0.5, 0], ["Pt", "2e", 0, 0.5, 0.5], ["Pt", "2h", 0.5, 0.5, 0.3348], ["Pt", "4i", 0, 0.5, 0.169], ["Al", "2g", 0, 0, 0.3328]], "relaxed_in": "r²SCAN", "starting_structure": "a calculated one from the Alexandria database"}, "values": {"plasma_frequency_eV": 4.55, "rms_fermi_velocity_1e5_m_per_s": 3.88, "resistivity_times_mean_free_path_1e-16_ohm_m2": 10.2, "lowest_plasma_frequency_eV": 3.89, "highest_plasma_frequency_eV": 4.85, "resistivity_times_mean_free_path_along_best_axis_1e-16_ohm_m2": 9.13, "resistivity_times_mean_free_path_along_worst_axis_1e-16_ohm_m2": 13.4, "spin_polarisation_of_current_percent": 11}, "ground_state": {"method": "r²SCAN", "program": "dft", "energy_above_hull_meV_per_atom": 18, "magnetic_order": "ferromagnetic", "kind_of_order_is_decided_in_this_method": false}, "notes_on_the_results": {"notes": ["The plasma frequency is 4.85 eV in the ab plane and 3.89 along c, with a root mean square of 4.55.", "The resistivity times λ is 9.13 × 10⁻¹⁶ Ω m² in the ab plane and 13.4 along c, with a harmonic mean of 10.2.", "The mean plasma frequency is 3.39 eV for the majority spin and 3.03 eV for the minority spin, which add in squares. In these sums the two spins have 0.46 and 0.32 states per eV and atom, with root-mean-square velocities of 3.76 and 4.06 × 10⁵ m/s. With one relaxation time, the current's spin polarisation is 11%, in favour of the majority spin.", "The remaining notes are on the crystal's structure and ground state.", "The magnetic order is undecided, since the lowest states are too close to rank with confidence."]}, "run_times": {"this_property": ["r²SCAN single point with band energies, 8 runs (12 atoms, 648 k-points, spin-polarised): from 12 s (bands at 56 k-points) to 70 s (bands at 126 k-points) on 16 vCPUs, summing to 4.8 min.", "BoltzTraP2, band interpolation and Boltzmann transport, 4 runs (12 atoms): from 7 s (18 bands, 56 irreducible k-points) to 21 s (19 bands, 760 irreducible k-points) on 4 vCPUs (Intel Xeon), summing to 47 s.", "Together these used 80 vCPU-minutes."]}}